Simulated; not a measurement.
{"fragment": "Ir(cod)Cp", "formula": "IrC13H17", "covered_by": "(Cp)*, 3 in the cell, or 1.6 a nm²", "abbreviations": {"cod": "1,5-cyclooctadiene, C8H12", "Cp": "cyclopentadienyl, C5H5"}, "face": "Ir(211)", "about": "Part of a network of reactions for the thermal atomic layer deposition of Ir on itself. The slab was cut from the crystal at rev-vdW-DF2's lattice (a = 3.859 Å), and is 8.5 Å thick, with its lowest 50% of atoms held. It has (111) terraces three atoms wide, between (100) steps. In rev-vdW-DF2's tests of this slab with Cl, CO and an adatom, a finer k-mesh than the energies' moved an energy of adsorption by up to 0.008 eV (0.4%), a wider cell (where the site was the same) by 0.009 eV (0.5%), and more held layers by 0.02 eV (1.2%), where the percentages are of those energies' mean size.", "method": "Plane-wave PAW DFT in our DFT code. rev-vdW-DF2 made the structures and vibrations, from starts that learned potentials proposed, and r²SCAN+rVV10, optB88-vdW and RPBE are single points on those structures. optB88-vdW is close kin to rev-vdW-DF2, so their agreement shows little. RPBE has no dispersion, so it binds large fragments too weakly, to the slab and to each other. A star marks what is adsorbed. Energies are electronic, with no zero-point energy unless they say so. PET-MAD ran with D3 dispersion. The slab is Ir120, with its lowest 60 atoms held, in a cell of 1.82 nm² by 30 Å, with a dipole correction. Its k-mesh is 2×2 shifted for structures and 2×2 shifted for energies, which are extrapolated from a Gaussian smearing of 0.2 eV. Each energy had a search for lower electronic states. rev-vdW-DF2's also tested for a magnet, and the other methods have spin only where it found one. In a bond or a structure the slab's atoms are marked (s) and the layer's (l), and z is from the slab's highest atom under the layer alone. Atoms count as bonded within 1.22 times the sum of their covalent radii plus 0.1 Å, and hollows of different stacking aren't told apart. Wavenumbers are with the slab held still, so by the reduced mass the stretch of a bond to one of its atoms is too low, by up to about half where that atom is much the lighter. The layer is held still too, so the stretch of a heavy atom's bond to one of its light atoms can be several times too low. The layer's copies are spectators, and whatever the equation names is added to them. Every structure has that same count, which stay whole on the slab but are arranged anew, and its energy is taken against the layer alone, as its own search arranged it, which needn't be the lowest way. What is added can squeeze the spectators into the rest of a small cell, which can cost more than on a wide face at this coverage. Only a metal atom that is added, bare or in a complex, may bond to spectators, and not if one of its ligands is their like. Any other bond to one counts as another species, and so as another step. Whether such a layer would form, or last at a process's temperature, isn't tested here.", "the_layer_alone_in_rev-vdW-DF2": {"copies_by_their_bonds": {"C to 1 Ir (×5)": 3}}, "known_errors": ["Against 9 binding energies of H, O and small molecules on Ru, Rh and Ir, derived from measurements, the mean absolute error was 0.33 eV (29% of the mean size) in rev-vdW-DF2, 0.49 (43%) in r²SCAN+rVV10, 0.33 (29%) in optB88-vdW and 0.29 (25%) in RPBE. In rev-vdW-DF2, all of them were too strong. RPBE's error is mostly that of NH₃ and two alkanes, which it binds too weakly or not at all. In rev-vdW-DF2, 7 differences between them of over 0.2 eV (0.61 on average) were 25% off, and 100% had the right sign. So rev-vdW-DF2 missed our pass mark (0.2 eV and 25%, with differences under 50% off and 85% right in sign). Trends between faces are barely tested. No measured case had a halogen, a precursor or a large ligand, or was on Mo or a compound.", "In all 26 whole reactions that were checked against tabulated enthalpies (of metal halides, carbonyls and RuO₄), all four methods put the way from the gaseous precursor to the film too far uphill, by a mean 1.6 to 1.9 eV a molecule (47% to 57% of the mean size). Their spread doesn't show this error, and how it's shared among the steps is unknown.", "That check is of clean faces. Among spectators only two values were checked, water's binding among O on Ru and CO's barrier to burning among O on Rh (with 0.44 of a layer, against the measured 0.5), and the mean absolute error was 0.18 eV (20% of the mean size) in rev-vdW-DF2, 0.33 (37%) in r²SCAN+rVV10, 0.18 (21%) in optB88-vdW and 0.27 (30%) in RPBE. These are too few for a pass.", "A lower arrangement may exist. A fragment that is no step's reactant has seldom had such a start.", "Of 161 random states and tops on covered faces, a search twice as long from another seed found one lower by over 0.1 eV for 29 (18%), by 1.12 eV at most, and only a higher one for 25. It found one for 1 of the 2 that had none.", "In 14 random cases with no spin in the narrower cells, VASP's r²SCAN+rVV10 gave the saddles' heights over their two ends within 0.008 eV of this program's on average (1.0% of their mean size), and 0.04 eV at worst."], "search": "The learned potential PET-MAD relaxed 56 starts, and then 32 changes to the lowest. The starts brought the free molecule down onto the layer or into a hole in it, or took its poses from the clean face, so a lower form may lie behind a barrier. One more had DFT's state on the clean face, held while the spectators settled. Another learned potential relaxed the lowest again. DFT relaxed 7 of the proposed structures. The given state is from one that was taken from the path of a step.", "reaction": "Ir(cod)Cp(g) → Ir(cod)(Cp)*", "its_energy_eV": {"covered": {"rev-vdW-DF2": -3.23, "r²SCAN+rVV10": -3.83, "optB88-vdW": -3.25, "RPBE": 0.06, "range": "3.89 eV, 150% of their mean size (0.60 eV without RPBE)", "signs": "differ, but only by RPBE's"}, "clean": {"rev-vdW-DF2": -4.24, "r²SCAN+rVV10": -4.94, "optB88-vdW": -4.05, "RPBE": -0.86}}, "rise_from_the_clean_face_eV": {"rev-vdW-DF2": 1.01, "r²SCAN+rVV10": 1.11, "optB88-vdW": 0.8, "RPBE": 0.91, "range": "0.31 eV, 32% of their mean size (0.31 eV without RPBE)", "signs": "agree"}, "in_rev-vdW-DF2": {"bonded": "Ir to 3 Ir; C to 1 Ir (×4)", "bonded_on_the_clean_face": "Ir to 5 Ir; C to 1 Ir (×5)", "bonds_to_the_slab_Å": {"Ir1–Ir(s)": [2.68, 2.74, 2.79], "C22–Ir(s)": [2.25], "C24–Ir(s)": [2.31], "C26–Ir(s)": [2.1], "C28–Ir(s)": [2.2]}, "own_bonds_Å": {"Ir1–C2": 2.21, "Ir1–C4": 2.16, "C2–C4": 1.42, "C4–C6": 1.5, "C6–C9": 1.54, "Ir1–C12": 2.12, "C9–C12": 1.52, "Ir1–C14": 2.15, "C12–C14": 1.43, "C14–C16": 1.51, "C2–C19": 1.52, "C16–C19": 1.54, "C22–C24": 1.43, "C24–C26": 1.48, "C26–C28": 1.45, "Ir1–C30": 2.16, "C22–C30": 1.48, "C28–C30": 1.5}, "bader_charge_e": 0.05, "bader_charges_e": {"Ir1": 0.41, "C2": -0.08, "C4": -0.07, "C6": 0.03, "C9": 0.02, "C12": -0.1, "C14": -0.08, "C16": 0.05, "C19": 0.05, "C22": -0.1, "C24": -0.08, "C26": -0.1, "C28": -0.11, "C30": -0.06}, "work_function_eV": {"the_layer_alone": 4.24, "with_it": 3.79}, "wavenumbers_cm-1": "54 70 80 90 105 114 144 186 210 217 239 260 267 314 325 351 360 402 417 476 484 512 585 595 633 685 689 745 757 782 787 803 808 815 833 846 855 873 878 882 930 941 963 969 979 980 984 987 997 1041 1050 1064 1082 1143 1162 1170 1191 1218 1227 1231 1233 1275 1282 1287 1308 1320 1330 1340 1345 1359 1404 1419 1422 1439 1450 1458 2839 2869 2900 2926 2941 2950 2954 2980 2984 2990 3025 3038 3044 3049 3092 3097 3126", "to_the_nearest_spectators_Å": ["H15–H(l) 1.90", "H29–H(l) 2.05", "C6–H(l) 2.30"], "structure_Å": "Ir1 0.00 0.00 1.64; C2 -0.05 1.12 3.54; H3 0.95 1.54 3.73; C4 -0.82 1.78 2.55; H5 -0.38 2.66 2.07; C6 -2.33 1.74 2.54; H7 -2.70 2.40 3.35; H8 -2.67 2.16 1.58; C9 -2.88 0.31 2.68; H10 -3.15 0.08 3.73; H11 -3.82 0.23 2.09; C12 -1.93 -0.74 2.13; H13 -2.31 -1.27 1.25; C14 -0.97 -1.41 2.94; H15 -0.66 -2.41 2.64; C16 -0.82 -1.14 4.42; H17 0.06 -1.69 4.80; H18 -1.69 -1.55 4.97; C19 -0.65 0.37 4.72; H20 -1.62 0.82 4.98; H21 -0.01 0.50 5.60; C22 2.59 0.40 2.13; H23 2.60 1.39 2.57; C24 3.71 -0.13 1.40; H25 4.60 0.43 1.16; C26 3.71 -1.60 1.52; H27 4.64 -2.17 1.57; C28 2.44 -1.97 2.12; H29 2.30 -2.90 2.67; C30 1.77 -0.72 2.63; H31 1.58 -0.75 3.71; Ir(s) -0.53 1.29 -0.78; Ir(s) -0.01 -1.35 -0.75; Ir(s) 2.02 0.49 -0.05; Ir(s) 2.47 -2.24 -0.06; H(l) -1.63 -3.65 1.56; H(l) 1.21 -4.53 2.04; H(l) -4.61 2.03 2.68"}, "doubts": ["Some of these results are doubtful; see the notes after them."], "notes_on_the_results": {"doubts": ["Ir(cod)(Cp)* has a ring that lies on the surface, and holds its Ir by only one carbon, so it's well on the way to splitting.", "Ir(cod)(Cp)* on the clean face has a ring that lies on the slab, and holds its Ir by only one carbon, so it's well on the way to splitting."]}, "run_times": ["a search for a fragment's layers with the learned potential PET-MAD (220 atoms): 7,544 s on 16 vCPUs (AMD EPYC).", "anneals by molecular dynamics, and relaxations with a learned potential, and not DFT (150 atoms): 92 s on one shared H100.", "relaxations with a learned potential, and not DFT, 2 runs (150 to 181 atoms): 2 to 3 s each on one shared H100.", "rev-vdW-DF2 relaxation of a slab in our DFT code, 11 runs (150 to 181 atoms): 554 to 6,407 s each on 16 vCPUs (AMD EPYC, AMD EPYC 9755, Intel Xeon).", "rev-vdW-DF2 single point on a slab in our DFT code, with a search for lower electronic states, 4 runs (150 to 181 atoms): 207 to 1,416 s each on 16 vCPUs (AMD EPYC, AMD EPYC 9755, Intel Xeon).", "a search for a fragment's poses with the learned potential PET-MAD (151 atoms): 768 s on 16 vCPUs (AMD EPYC).", "a search for a fragment's poses among spectators with the learned potential PET-MAD (181 atoms): 649 s on 16 vCPUs (AMD EPYC).", "a search for spectators' places around a held fragment with the learned potential PET-MAD (181 atoms): 378 s on 16 vCPUs (Intel Xeon).", "r²SCAN+rVV10 single point on a slab in our DFT code, with a search for lower electronic states, 2 runs (150 to 181 atoms): 461 to 933 s each on 16 vCPUs (AMD EPYC 9755, Intel Xeon).", "optB88-vdW single point on a slab in our DFT code, with a search for lower electronic states, 2 runs (150 to 181 atoms): 119 to 330 s each on 16 vCPUs (AMD EPYC, AMD EPYC 9755).", "RPBE single point on a slab in our DFT code, with a search for lower electronic states, 2 runs (150 to 181 atoms): 90 to 213 s each on 16 vCPUs (AMD EPYC, AMD EPYC 9755).", "rev-vdW-DF2 force constants of an adsorbate by finite differences in our DFT code, 6 runs (181 atoms): 3,520 to 5,803 s each on 16 vCPUs (AMD EPYC 9755)."]}